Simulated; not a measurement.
{"formula": "Fe2TaSn", "space_group": "Fm-3m", "property": "Bader charges", "method": {"name": "r²SCAN, with Bader's analysis of the density", "program": "our DFT code", "known_error": "In our tests on over 100 crystals, our DFT code's and VASP's mean charges of an element differed by 0.01 e in the median, and by about 0.3 e at most, in perchlorates, where our DFT code's match a calculation with all the electrons."}, "notes": ["A Bader charge is not an oxidation state: in a salt it's usually smaller, and in an alloy it also counts how the atoms share the space.", "Our own script averages the atoms' charges, and gives any maximum of the density on a bond between two like atoms of a non-metal or metalloid to those atoms.", "Electrons between the atoms, as in an electride, count as an atom's unless the density has a maximum there.", "The values leave out spin–orbit coupling.", "The remaining notes are on the crystal's structure and ground state.", "r²SCAN puts the magnetic metals Cr, Fe and Co too low in energy beside many of their compounds, so one that has been made can seem unstable, most of all where that element is among its competing phases. r²SCAN puts grey tin, the reference for Sn, about 0.1 eV per atom too far below white tin, the metal (against the real difference in Mehl et al., arXiv:2010.07168). So a metal's formation energy can be about 0.1 eV too high for each Sn atom, as our fit to measured intermetallics also finds, with a wide scatter. That changes its energy above the hull only where elemental Sn is a competing phase.", "r²SCAN can give a metal moments that are too large, or that the real one lacks, and can choose the wrong order."], "caution": "The crystal's structure or ground state is in some doubt; see the notes after the results.", "structure": {"cell": {"a": 6.17}, "sites": [["Fe", "8c", 0.25, 0.25, 0.25], ["Ta", "4a", 0, 0, 0], ["Sn", "4b", 0.5, 0.5, 0.5]], "relaxed_in": "r²SCAN", "starting_structure": "a calculated one from the Alexandria database"}, "values": {"mean_charges_e": {"Fe": -0.39, "Ta": 0.86, "Sn": -0.08}, "mean_basin_volumes_Å3": {"Fe": 13.2, "Ta": 14.9, "Sn": 17.5}}, "ground_state": {"method": "r²SCAN", "program": "our DFT code", "energy_above_hull_meV_per_atom": 51, "magnetic_order": "antiferromagnetic"}, "notes_on_the_results": {"notes": ["The remaining notes are on the crystal's structure and ground state.", "In its magnetic order, a distortion strains the crystal by up to 1.9%, which is averaged out in the structure that is given."]}, "run_times": {"this_property": ["Our DFT code, r²SCAN single point with Bader charges (8 atoms, 720 k-points, spin-polarised): 64 s on 4 vCPUs (AMD EPYC)."]}}